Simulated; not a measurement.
{"series": "I on S in 2H-WS₂", "what_changes": "the dopant's concentration, and with it the shape of its ordered array", "about": "These values are gathered from the members' own records, and the series may have further members that aren't given here. A pair of members is compared in the methods that have both. The methods disagree on it if two put it in opposite orders, each by more than any stated margin, and it's otherwise too close to tell if one is within that margin. Signs are counted likewise. A percentage is null where the mean size is within the margin. Agreement between methods doesn't show that they're right.", "quantities": [{"quantity": "the change in the gap between the host's band edges, at the undoped lattice, in eV", "methods_and_checks": ["Plane-wave PAW calculations in VASP 6.6.1 (our patched build) of ordered supercells with the undoped lattice, on r²SCAN's structures (with rVV10 in a layered host), with no spin–orbit coupling. Our own script unfolds their bands onto the host's. None of these functionals has the carriers' dynamical screening, which narrows a real doped crystal's gap, and only the hybrid has part of their exchange. The gap's narrowing by carriers missed our check: for Si in β-Ga₂O₃ and Zn in GaAs, HSE06 gave only about 12% of that inferred from measurements, and the meta-GGAs about 5%. For 11 isovalent dopants in tetrahedral hosts and In₂O₃, HSE06's change of gap, with the lattice free, always had the measured sign, and a median error of 0.02 eV, or 18% (15 to 34% in the meta-GGAs). It missed our check on the differences between one host's dopants. The array's shape matters. For 147 dopants in two shapes of cell, scaled to one concentration, r²SCAN's change of gap differed by a median of 0.012 eV (28% of it), and for one in ten by over 0.04 eV, or more than its own size. The edges are the host's own, at Γ and at 0.53 of the way from Γ to K, and each is the mean of any states that the dopant splits, at one k-point of the cell. Its own states, a split-off one or another valley may lie further into the gap."], "members": [{"member": "1% of the S sites (3.7×10²⁰ cm⁻³)", "note": "In TASK and LAK it has a moment. In r²SCAN, TASK and LAK its carriers are neither clearly free nor clearly bound. In r²SCAN, TASK and LAK a band edge isn't well defined."}, {"member": "2.08% of the S sites (7.7×10²⁰ cm⁻³)", "note": "In r²SCAN, TASK and LAK its carriers are neither clearly free nor clearly bound.", "r²SCAN": -0.083, "TASK": -0.096, "LAK": -0.078}, {"member": "6.25% of the S sites (2.3×10²¹ cm⁻³)", "note": "In HSE06 its carriers are neither clearly free nor clearly bound. In HSE06 a band edge isn't well defined.", "r²SCAN": -0.261, "TASK": -0.28, "LAK": -0.242}], "agreement": {"margin": 0.01, "all methods": {"on_each_member's_sign": {"agree": 2, "disagree": 0}, "on_each_pair's_order": {"agree": 1, "disagree": 0}}, "TASK against r²SCAN": {"on_each_member's_sign": {"agree": 2, "disagree": 0}, "on_each_pair's_order": {"agree": 1, "disagree": 0}, "mean_difference": -0.016, "mean_absolute_difference_as_percent_of_the_mean_size": 9.3, "mean_absolute_difference_in_changes_between_members_as_percent_of_their_mean_size": 3.4}, "LAK against r²SCAN": {"on_each_member's_sign": {"agree": 2, "disagree": 0}, "on_each_pair's_order": {"agree": 1, "disagree": 0}, "mean_difference": 0.012, "mean_absolute_difference_as_percent_of_the_mean_size": 7.0, "mean_absolute_difference_in_changes_between_members_as_percent_of_their_mean_size": 7.9}}}, {"quantity": "the change in the gap once the lattice is free, in eV", "methods_and_checks": ["Plane-wave PAW calculations in VASP 6.6.1 (our patched build) of ordered supercells with the undoped lattice, on r²SCAN's structures (with rVV10 in a layered host), with no spin–orbit coupling. Our own script unfolds their bands onto the host's. None of these functionals has the carriers' dynamical screening, which narrows a real doped crystal's gap, and only the hybrid has part of their exchange. The gap's narrowing by carriers missed our check: for Si in β-Ga₂O₃ and Zn in GaAs, HSE06 gave only about 12% of that inferred from measurements, and the meta-GGAs about 5%. For 11 isovalent dopants in tetrahedral hosts and In₂O₃, HSE06's change of gap, with the lattice free, always had the measured sign, and a median error of 0.02 eV, or 18% (15 to 34% in the meta-GGAs). It missed our check on the differences between one host's dopants. The array's shape matters. For 147 dopants in two shapes of cell, scaled to one concentration, r²SCAN's change of gap differed by a median of 0.012 eV (28% of it), and for one in ten by over 0.04 eV, or more than its own size. The edges are the host's own, at Γ and at 0.53 of the way from Γ to K, and each is the mean of any states that the dopant splits, at one k-point of the cell. Its own states, a split-off one or another valley may lie further into the gap. To that is added the undoped host's change of gap, in r²SCAN+rVV10, under the strain that would free the doped cell."], "members": [{"member": "1% of the S sites (3.7×10²⁰ cm⁻³)", "note": "In TASK and LAK it has a moment. In r²SCAN, TASK and LAK its carriers are neither clearly free nor clearly bound. In r²SCAN, TASK and LAK a band edge isn't well defined."}, {"member": "2.08% of the S sites (7.7×10²⁰ cm⁻³)", "note": "In r²SCAN, TASK and LAK its carriers are neither clearly free nor clearly bound.", "r²SCAN": -0.034, "TASK": -0.048, "LAK": -0.029}, {"member": "6.25% of the S sites (2.3×10²¹ cm⁻³)", "note": "In HSE06 its carriers are neither clearly free nor clearly bound. In HSE06 a band edge isn't well defined.", "r²SCAN": -0.115, "TASK": -0.134, "LAK": -0.096}], "agreement": {"margin": 0.01, "all methods": {"on_each_member's_sign": {"agree": 2, "disagree": 0}, "on_each_pair's_order": {"agree": 1, "disagree": 0}}, "TASK against r²SCAN": {"on_each_member's_sign": {"agree": 2, "disagree": 0}, "on_each_pair's_order": {"agree": 1, "disagree": 0}, "mean_difference": -0.0165, "mean_absolute_difference_as_percent_of_the_mean_size": 22.1, "mean_absolute_difference_in_changes_between_members_as_percent_of_their_mean_size": 6.2}, "LAK against r²SCAN": {"on_each_member's_sign": {"agree": 2, "disagree": 0}, "on_each_pair's_order": {"agree": 1, "disagree": 0}, "mean_difference": 0.012, "mean_absolute_difference_as_percent_of_the_mean_size": 16.1, "mean_absolute_difference_in_changes_between_members_as_percent_of_their_mean_size": 17.3}}}, {"quantity": "the lattice's mean linear strain over the dopants' density, in Å³", "methods_and_checks": [{"for": ["1% of the S sites (3.7×10²⁰ cm⁻³)", "2.08% of the S sites (7.7×10²⁰ cm⁻³)"], "about": "r²SCAN+rVV10 in VASP 6.6.1 (our patched build): the stress of an ordered supercell, relaxed at the undoped lattice, over the host's stiffness. Against measured lattices, for 17 dopants in Si, Ge, diamond, GaAs, GaSb and two oxides, the median error in the strain over the dopants' density was 0.25 Å³, or 9%, with every sign right, which passed our check. In those oxides, Nb's in SrTiO₃ was 1% too large, and Sn's in In₂O₃ 37% too small. It has no layered host."}, {"for": ["6.25% of the S sites (2.3×10²¹ cm⁻³)"], "about": "r²SCAN+rVV10 in VASP 6.6.1 (our patched build): the stress of an ordered supercell, relaxed at the undoped lattice, over the host's stiffness. Against measured lattices, for 17 dopants in Si, Ge, diamond, GaAs, GaSb and two oxides, the median error in the strain over the dopants' density was 0.25 Å³, or 9%, with every sign right, which passed our check. In those oxides, Nb's in SrTiO₃ was 1% too large, and Sn's in In₂O₃ 37% too small. It has no layered host. "}], "members": [{"member": "1% of the S sites (3.7×10²⁰ cm⁻³)", "note": "In TASK and LAK it has a moment. In r²SCAN, TASK and LAK its carriers are neither clearly free nor clearly bound. In r²SCAN, TASK and LAK a band edge isn't well defined.", "r²SCAN+rVV10": 4.87}, {"member": "2.08% of the S sites (7.7×10²⁰ cm⁻³)", "note": "In r²SCAN, TASK and LAK its carriers are neither clearly free nor clearly bound.", "r²SCAN+rVV10": 5.23}, {"member": "6.25% of the S sites (2.3×10²¹ cm⁻³)", "note": "In HSE06 its carriers are neither clearly free nor clearly bound. In HSE06 a band edge isn't well defined.", "r²SCAN+rVV10": 5.32}]}, {"quantity": "the strain across c over the dopants' density, in Å³", "methods_and_checks": [{"for": ["1% of the S sites (3.7×10²⁰ cm⁻³)", "2.08% of the S sites (7.7×10²⁰ cm⁻³)"], "about": "r²SCAN+rVV10 in VASP 6.6.1 (our patched build): the stress of an ordered supercell, relaxed at the undoped lattice, over the host's stiffness. Against measured lattices, for 17 dopants in Si, Ge, diamond, GaAs, GaSb and two oxides, the median error in the strain over the dopants' density was 0.25 Å³, or 9%, with every sign right, which passed our check. In those oxides, Nb's in SrTiO₃ was 1% too large, and Sn's in In₂O₃ 37% too small. It has no layered host."}, {"for": ["6.25% of the S sites (2.3×10²¹ cm⁻³)"], "about": "r²SCAN+rVV10 in VASP 6.6.1 (our patched build): the stress of an ordered supercell, relaxed at the undoped lattice, over the host's stiffness. Against measured lattices, for 17 dopants in Si, Ge, diamond, GaAs, GaSb and two oxides, the median error in the strain over the dopants' density was 0.25 Å³, or 9%, with every sign right, which passed our check. In those oxides, Nb's in SrTiO₃ was 1% too large, and Sn's in In₂O₃ 37% too small. It has no layered host. "}], "members": [{"member": "1% of the S sites (3.7×10²⁰ cm⁻³)", "note": "In TASK and LAK it has a moment. In r²SCAN, TASK and LAK its carriers are neither clearly free nor clearly bound. In r²SCAN, TASK and LAK a band edge isn't well defined.", "r²SCAN+rVV10": 1.51}, {"member": "2.08% of the S sites (7.7×10²⁰ cm⁻³)", "note": "In r²SCAN, TASK and LAK its carriers are neither clearly free nor clearly bound.", "r²SCAN+rVV10": 1.56}, {"member": "6.25% of the S sites (2.3×10²¹ cm⁻³)", "note": "In HSE06 its carriers are neither clearly free nor clearly bound. In HSE06 a band edge isn't well defined.", "r²SCAN+rVV10": 1.68}]}, {"quantity": "the strain along c over the dopants' density, in Å³", "methods_and_checks": [{"for": ["1% of the S sites (3.7×10²⁰ cm⁻³)", "2.08% of the S sites (7.7×10²⁰ cm⁻³)"], "about": "r²SCAN+rVV10 in VASP 6.6.1 (our patched build): the stress of an ordered supercell, relaxed at the undoped lattice, over the host's stiffness. Against measured lattices, for 17 dopants in Si, Ge, diamond, GaAs, GaSb and two oxides, the median error in the strain over the dopants' density was 0.25 Å³, or 9%, with every sign right, which passed our check. In those oxides, Nb's in SrTiO₃ was 1% too large, and Sn's in In₂O₃ 37% too small. It has no layered host."}, {"for": ["6.25% of the S sites (2.3×10²¹ cm⁻³)"], "about": "r²SCAN+rVV10 in VASP 6.6.1 (our patched build): the stress of an ordered supercell, relaxed at the undoped lattice, over the host's stiffness. Against measured lattices, for 17 dopants in Si, Ge, diamond, GaAs, GaSb and two oxides, the median error in the strain over the dopants' density was 0.25 Å³, or 9%, with every sign right, which passed our check. In those oxides, Nb's in SrTiO₃ was 1% too large, and Sn's in In₂O₃ 37% too small. It has no layered host. "}], "members": [{"member": "1% of the S sites (3.7×10²⁰ cm⁻³)", "note": "In TASK and LAK it has a moment. In r²SCAN, TASK and LAK its carriers are neither clearly free nor clearly bound. In r²SCAN, TASK and LAK a band edge isn't well defined.", "r²SCAN+rVV10": 11.58}, {"member": "2.08% of the S sites (7.7×10²⁰ cm⁻³)", "note": "In r²SCAN, TASK and LAK its carriers are neither clearly free nor clearly bound.", "r²SCAN+rVV10": 12.59}, {"member": "6.25% of the S sites (2.3×10²¹ cm⁻³)", "note": "In HSE06 its carriers are neither clearly free nor clearly bound. In HSE06 a band edge isn't well defined.", "r²SCAN+rVV10": 12.58}]}]}